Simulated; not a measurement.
{"formula": "Sn3GeS4", "space_group": "Pm", "property": "piezoelectric response", "method": {"name": "r²SCAN+rVV10, from the Berry phases and stresses of strained cells, the Born charges and the vibrations at Γ, at 0 K, with the response to a field in r²SCAN", "program": "dft", "known_error": "In our tests of r²SCAN on three crystals like wurtzite, d₃₃ was 2 to 20% from the measured one, and a soft crystal's coefficients, or those whose electrons' and atoms' parts largely cancel, can be much further off."}, "notes": ["The coefficients are the independent ones of one domain, in Voigt's notation, with x along a and y in the plane of a and b. e is for a held strain, and d for a free crystal. Both change sign in the inverted crystal.", "The values leave out spin–orbit coupling."], "caution": "The crystal's structure or ground state is in some doubt; see the notes after the results.", "values": {"largest_longitudinal_e_C_per_m2": 0.5, "largest_longitudinal_d_pC_per_N": 11.1, "largest_shear_d_pC_per_N": 18.4, "size_of_hydrostatic_d_pC_per_N": 10.4, "largest_longitudinal_g_mV_m_per_N": 56.7, "largest_thickness_coupling_k2_percent": 1.9, "largest_shear_thickness_coupling_k2_percent": 1.5, "largest_clamped_film_e31f_C_per_m2": 0.32, "largest_harvesting_figure_GPa": 0.41, "e_C_per_m2": {"e11": 0.27, "e12": 0.12, "e13": -0.05, "e15": -0.08, "e24": 0.0, "e26": 0.32, "e31": -0.16, "e32": -0.19, "e33": -0.48, "e35": -0.07}, "d_pC_per_N": {"d11": 11.1, "d12": -2.3, "d13": -4.0, "d15": -2.7, "d24": -0.5, "d26": 8.3, "d31": 0.7, "d32": -0.7, "d33": -9.3, "d35": -2.4}, "elastic_constants_GPa": {"C11": 37.7, "C12": 34.8, "C13": 17.3, "C22": 87.1, "C23": 16.6, "C33": 51.7, "C44": 26.5, "C55": 24.7, "C66": 38.3, "C15": -0.8, "C25": 1.5, "C35": 0.7, "C46": 1.8}}, "structure": {"cell": {"a": 4.446, "b": 3.87, "c": 11.003, "beta": 90.12}, "sites": [["Sn", "1a", 0, 0, 0], ["Sn", "1a", 0.2444, 0, 0.4868], ["Sn", "1b", 0.4963, 0.5, 0.7304], ["Ge", "1b", 0.7311, 0.5, 0.2333], ["S", "1a", 0.3857, 0, 0.2534], ["S", "1a", 0.8876, 0, 0.7606], ["S", "1b", 0.3904, 0.5, 0.9632], ["S", "1b", 0.8531, 0.5, 0.4478]], "relaxed_in": "r²SCAN+rVV10", "starting_structure": "a calculated one from the Open Quantum Materials Database"}, "ground_state": {"method": "r²SCAN+rVV10", "program": "dft", "energy_above_hull_meV_per_atom": 15, "magnetic_order": "none"}, "notes_on_the_results": {"notes": ["The longitudinal e is largest in size along (x, y, z) = (0.18, 0.00, 0.98), at −0.50 C/m². Of that, −0.13 comes from the electrons with the atoms held, and −0.37 from the atoms' shifts, to which the vibration at 191 cm⁻¹ (81% S and 17% Sn, by kinetic energy) gives −0.99.", "A plate's most nearly longitudinal thickness vibration has a coupling k² of up to 1.9%, with the plate's normal along (x, y, z) = (0.09, 0.00, 1.00). Along it, the static permittivity with the cell held is 26.8, and the stiffness against stretching is 52 GPa. A shear thickness vibration's k² is up to 1.5%, with the normal along (x, y, z) = (0.84, 0.00, 0.55). Its motion is along (x, y, z) = (0.71, 0.00, −0.70), with an e of 0.22 C/m² in size and a stiffness at zero field of 14.4 GPa. The static permittivity along that normal is 25.3.", "In a film that its substrate holds in the plane, the transverse coefficient e₃₁,f, which is the charge on its faces for a stretch in the plane, is up to 0.32 C/m² in size, with the film's normal along (x, y, z) = (−0.08, 0.66, 0.75). With that normal, e₃₁,f is −0.32 C/m² for a stretch along (x, y, z) = (−0.55, 0.60, −0.59), against +0.06 for one across that. Of the −0.32, −0.14 comes from the electrons with the atoms held, and −0.18 from the atoms' shifts, to which the vibration at 191 cm⁻¹ (81% S and 17% Sn, by kinetic energy) gives −0.46. The harvesting figure e₃₁,f²/ε is up to 0.41 GPa, with the normal along (x, y, z) = (−0.19, 0.60, 0.78), where e₃₁,f is 0.31 C/m² in size and the film's relative permittivity is 27.5.", "In size, the largest longitudinal d is 11.1 pC/N, along (x, y, z) = (−1.00, 0.00, 0.04). The largest voltage coefficient g of a plate with electrodes on its faces, which is d over the free crystal's permittivity, both along its normal, is 56.7 mV m/N, along (x, y, z) = (−1.00, 0.00, 0.08). The largest shear coefficient of any cut is 18.4 pC/N in size, with the field along (x, y, z) = (0.79, 0.00, 0.62), and the shear in a plane that contains the field. The hydrostatic coefficient, which is the polarisation that an equal pressure on all sides gives, is 10.4 pC/N in size.", "The remaining notes are on the crystal's structure and ground state.", "At its size, the gap in r²SCAN+rVV10 is typically 20 to 40% too narrow, by our tests, and can be under half the real one."]}, "run_times": {"this_property": ["r²SCAN+rVV10 finite-difference Γ-point phonons with their ground state (8 atoms, 120 k-points): 88 s on 16 vCPUs (AMD EPYC).", "r²SCAN DFPT permittivity and Born charges with their ground state (8 atoms, 120 k-points, further k-points of its own for the field's response): 38 s on 16 vCPUs (AMD EPYC).", "r²SCAN+rVV10 single point with Berry-phase polarisation, 5 runs (8 atoms, 216 k-points): 25 to 27 s each on 4 vCPUs (AMD EPYC), summing to 2.2 min.", "r²SCAN+rVV10 single point with Berry-phase polarisation, 4 runs (8 atoms, 216 k-points): 9 to 13 s each on 16 vCPUs (AMD EPYC), summing to 46 s.", "Together these used 55 vCPU-minutes."]}}